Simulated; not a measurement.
{"title": "Diffusion of Pt through NiAl, by Ni vacancies", "series": ["Guests in NiAl, on the Ni site", "Pt in intermetallic compounds, on a host atom's site"], "method": "Plane-wave PAW DFT in our DFT code, in a neutral periodic cell of the ideal crystal, of fixed size, at 0 K, with no zero-point energy or spin–orbit coupling. The learned potential PET-OMat-S 1.0 proposed starting structures, and gives none of the values. r²SCAN relaxed them with quicker settings: a 2×2×2 k-mesh, a smearing of 0.2 eV, coarser grids, larger cores for a host's late metals, and plane waves that fade out around 390 eV. r²SCAN's energies are single points at those structures, on a 6×6×6 mesh (interpolated from a coarser one) with that cutoff at 570 eV and a search for lower electronic and magnetic states, and are extrapolated from a smearing of 0.1 eV to none. PBEsol, RPBE and optB86b-vdW gave single points on the coarse mesh, with spin only where r²SCAN has moments and with those structures stretched to each one's own lattice, and take r²SCAN's correction for the mesh.", "search": "The potential found 7 forms and tried 26 paths between them. r²SCAN then made 6 relaxations, screened the saddles that could matter by single points, and made 3 climbing-image elastic bands, from bent starts. No saddle's vibrations were calculated. The search allows one vacancy, within 5.2 Å of the guest, and at most one host atom on a wrong site, so it leaves out clusters of vacancies. This is diffusion through the perfect lattice, while in a real film grain boundaries are often much faster.", "definitions": "The migration barrier is the highest saddle of the lowest path found on which the guest can travel without end, over the defect's lowest form. The pair has to travel as a whole, so the vacancy must also get round the guest, or leave it and come back. A binding energy is positive where the two attract. The activation energies are the highest saddle over the lone guest on its site, with and without the cost of making the vacancy, and hold at low temperature while few guests are paired. But where a vacancy costs less than the binding energy, most guests on these sites are paired in equilibrium, so the one with equilibrium vacancies counts from the pair, and equals the migration barrier. Clusters aren't allowed for. A guest that prefers another sort of site has to pay that difference too. A removed host atom goes to a reservoir at either of two limits. Each is where the host meets that pure element (face-centred cubic Ni; face-centred cubic Al) or, if that comes first, where the other element's vacancies cost nothing. Each method has its own limits, which are named as in r²SCAN. These are outer bounds, which ignore antisites, the host's other compounds and any that the guest would form. A relaxation volume is by how much the defect would swell a free crystal, and directions are on the conventional cell's three axes.", "known_errors": "Against measurements, the main method's activation energies with equilibrium vacancies, taken at a pure element's chemical potential or midway between the two and not at these records' narrower limits, were 51% off on average (2.25 eV, and at worst 101% too high, for Mo in MoSi₂) for 10 cases in TiC, ZrC, NbC, NiAl, MoSi₂, TiSi₂, CoSi₂ and TiN, and 9 were too high. That misses our mark for the values. The other functionals erred alike. The cell's size and the search's limits explain a part. The rest, which wasn't tested, is probably that real samples are off stoichiometry, and diffuse by clusters of defects or along boundaries. So diffusion in a real film may be many decades faster. The barrier wasn't checked apart from the other terms. In tests, a final mesh 1.6 times as dense moved 9 barriers by 0.01 eV on average (0.4% of their size, and 0.03 eV at most), and 21 vacancies' formation energies by 0.03 eV on average (1.4% of their size, and 0.13 eV at most). Cells of twice the size moved 14 barriers by 0.09 eV on average (3.0% of their size, and 0.39 eV at most), and 12 vacancies' formation energies by 0.07 eV on average (2.3% of their size, and 0.29 eV at most). VASP in our DFT code's place moved 7 barriers by 0.01 eV on average (0.3% of their size, and 0.02 eV at most), and 4 vacancies' formation energies by 0.01 eV on average (0.3% of their size, and 0.02 eV at most). The search can miss a lower path or form. Of 53 routes that a test searched again, twice as hard and with other potentials, 4 ended with a saddle or a resting form over 0.1 eV lower, and 2 with one that much higher, by up to 23% of the barrier. Binding energies are less sure in proportion. The denser mesh moved 7 of them by 0.03 eV on average (9% of their size, and 0.06 eV at most), and the larger cells moved 10 by 0.04 eV (10%, and 0.14 eV at most).", "host": {"name": "NiAl", "structure": "CsCl type", "space_group": "Pm-3m (221)", "r²SCAN lattice constants, Å": [2.864, 2.864, 2.864], "r²SCAN bulk modulus, GPa": 176, "supercell": "108 sites, at least 12.15 Å from their images", "formation energy, eV per atom": {"r²SCAN": -0.67, "PBEsol": -0.67, "RPBE": -0.64, "optB86b-vdW": -0.66}, "r²SCAN mean Bader charges, e": {"Ni": -1.94, "Al": 1.94}, "r²SCAN chemical potentials, in eV from the pure elements'": {"Ni-rich": {"Ni": 0.0, "Al": -1.34}, "Al-rich (where Ni vacancies cost nothing)": {"Ni": -1.06, "Al": -0.29}}}, "values": {"migration barrier, eV": {"r²SCAN": 3.08, "PBEsol": 2.93, "RPBE": 2.64, "optB86b-vdW": 2.75}, "vacancy's formation energy, eV": {"against pure Ni": {"r²SCAN": 1.06, "PBEsol": 1.12, "RPBE": 1.04, "optB86b-vdW": 1.06}, "Ni-rich": {"r²SCAN": 1.06, "PBEsol": 1.12, "RPBE": 1.04, "optB86b-vdW": 1.06}, "Al-rich (where Ni vacancies cost nothing)": {"r²SCAN": 0.0, "PBEsol": 0.0, "RPBE": 0.0, "optB86b-vdW": 0.0}}, "activation energy with equilibrium vacancies, eV": {"Ni-rich": {"r²SCAN": 4.01, "PBEsol": 3.95, "RPBE": 3.57, "optB86b-vdW": 3.71}, "Al-rich (where Ni vacancies cost nothing)": {"r²SCAN": 3.08, "PBEsol": 2.93, "RPBE": 2.64, "optB86b-vdW": 2.75}}, "binding energy of the lowest pair, eV": {"r²SCAN": 0.13, "PBEsol": 0.1, "RPBE": 0.11, "optB86b-vdW": 0.1}, "activation energy at a fixed concentration of vacancies, eV": {"r²SCAN": 2.95, "PBEsol": 2.83, "RPBE": 2.53, "optB86b-vdW": 2.65}, "r²SCAN binding energy of a pair 4.96 Å apart, eV": 0.05, "the path's highest hop that moves the guest": {"in which": "the guest moves 2.91 Å", "its top over the lowest pair, eV": {"r²SCAN": 3.08, "PBEsol": 2.93, "RPBE": 2.64, "optB86b-vdW": 2.75}}, "directions": "That barrier is for travel in all three dimensions.", "agreement": "r²SCAN, PBEsol, RPBE and optB86b-vdW put the migration barrier from 2.64 to 3.08 eV, a spread of 14% of r²SCAN's value."}, "rates": {"about": "Each is log₁₀ of a rate in s⁻¹, as ν exp(−E/kT) with that functional's energy. ν is 3 THz, the frequency in a sine-shaped well of the limiting hop's r²SCAN height, length and mass. That leaves out the entropy and the number of equivalent hops, which can add two or more decades, and an error of 0.1 eV is 0.75 decades at 400 °C.", "one pair's passages over the highest saddle": {"100 °C": {"r²SCAN": -29.2, "PBEsol": -27.2, "RPBE": -23.2, "optB86b-vdW": -24.7}, "400 °C": {"r²SCAN": -10.6, "PBEsol": -9.5, "RPBE": -7.3, "optB86b-vdW": -8.1}, "800 °C": {"r²SCAN": -2.0, "PBEsol": -1.3, "RPBE": 0.1, "optB86b-vdW": -0.4}}}, "the lowest form, in r²SCAN": {"form": "The guest is on a site of Ni, 0.02 Å from its centre. Empty site: Ni (2.9 Å from the guest).", "guest's nearest atoms' distances, Å": {"Al": [2.55, 2.55, 2.55, 2.55, 2.55, 2.55, 2.55, 2.55], "Ni": [2.84, 2.85, 2.85, 2.85, 2.85]}, "guest's Bader charge, e": -3.34, "guest's Bader volume, Å³": 27.5, "guest's moment, μB": 0.0, "relaxation volume, Å³": 3.2, "atoms around the guest (x y z from it, Å)": "Al 1.44 1.44 1.52; Al 1.44 -1.44 1.52; Al -1.44 1.44 1.52; Al -1.44 -1.44 1.52; Al -1.48 1.48 -1.46; Al 1.48 1.48 -1.46; Al 1.48 -1.48 -1.46; Al -1.48 -1.48 -1.46; Ni 0.00 0.00 -2.84; Ni 2.85 0.00 0.04; Ni 0.00 2.85 0.04; Ni 0.00 -2.85 0.04; Ni -2.85 0.00 0.04"}, "the highest saddle, in r²SCAN": {"on a hop in which": "the guest moves 2.91 Å", "guest's nearest atoms' distances, Å": {"Al": [2.29, 2.33, 2.36, 2.42]}, "guest's moment, μB": 0.0, "relaxation volume, Å³": 9.1, "atoms around the guest (x y z from it, Å)": "Al -1.56 -1.67 0.00; Al -1.43 1.83 0.00; Al 1.86 -1.46 0.00; Al 1.76 1.65 0.00; Ni -2.69 0.11 1.38; Ni -2.69 0.11 -1.38; Ni 0.20 -2.78 -1.39; Ni 0.20 -2.78 1.39; Al -1.21 -1.29 -2.78; Al -1.21 -1.29 2.78; Ni 0.21 3.04 1.43; Ni 0.21 3.04 -1.43; Al -1.21 1.52 2.79; Al -1.21 1.52 -2.79; Ni 3.14 0.12 1.44; Ni 3.14 0.12 -1.44; Al 1.60 -1.29 2.80; Al 1.60 -1.29 -2.80"}, "path": {"about": "Energies here are r²SCAN's with the quicker settings, over form A, which is the lowest with the final ones. These hops can be repeated without end, and each round advances the guest by 1.65 Å along [1 -1 -1] on average.", "forms": {"A": {"energy, eV": 0.0, "form": "The guest is on a site of Ni, 0.02 Å from its centre. Empty site: Ni (2.9 Å from the guest)."}, "B": {"energy, eV": 0.12, "form": "The guest is on a site of Ni, 0.01 Å from its centre. Empty site: Ni (4.0 Å from the guest)."}}, "hops": [{"from": "A", "to": "B", "in which": "an atom of Ni moves 2.95 Å", "top, eV": 2.87}, {"from": "B", "to": "A", "in which": "an atom of Ni moves 2.95 Å", "top, eV": 2.87}, {"from": "A", "to": "A", "in which": "the guest moves 2.91 Å", "top, eV": 3.09}]}, "run_times": ["r²SCAN relaxation of the perfect supercell, in our DFT code (108 atoms): 32 s on 16 vCPUs (AMD EPYC).", "r²SCAN single points at the full cutoff, on the fine mesh with a search for lower electronic states, and on the coarse mesh, in our DFT code, 7 runs (107 to 108 atoms): 547 to 1,065 s each on 32 vCPUs (AMD EPYC).", "single points in PBEsol, RPBE, optB86b-vdW, in our DFT code, 4 runs (107 to 108 atoms): 150 to 706 s each on 8 vCPUs (AMD EPYC, Intel Xeon).", "relaxations of a reference crystal or molecule in each functional, in our DFT code, 8 runs (1 to 4 atoms): 8 to 22 s each on 8 vCPUs (AMD EPYC).", "a search for forms and paths with the learned potential PET-OMat-S 1.0, which only proposes structures (107 atoms): 596 s on 8 vCPUs (AMD EPYC).", "a stretch of the search for the lowest path, which is many r²SCAN relaxations and elastic bands, in our DFT code (107 atoms): 635 s on 16 vCPUs (AMD EPYC).", "a search for single sites' forms with the learned potential PET-OMat-S 1.0, which only proposes structures, 2 runs (107 to 108 atoms): 53 to 409 s each on 4 vCPUs (AMD EPYC).", "r²SCAN relaxations of one site, in our DFT code, 2 runs (107 to 108 atoms): 25 to 50 s each on 8 vCPUs (AMD EPYC, Intel Xeon)."]}